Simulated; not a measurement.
{"formula": "Sc4GeP2", "space_group": "Cmcm", "property": "electric field gradients and quadrupole couplings", "method": {"name": "r²SCAN", "program": "dft", "known_error": "In our tests on 74 crystals, none a known magnet or with a U, 83 quadrupole couplings lay typically 10% from the measured ones, but small ones can be far off, and in four salts with nearly degenerate d orbitals Fe's Mössbauer splittings were mostly 1.6 to 3 times too large."}, "notes": ["The gradients are for atoms at rest. Vzz is the tensor's principal value of largest size. A coupling is the size of eQVzz/h, for the isotope's tabulated quadrupole moment Q (Stone, IAEA, INDC(NDS)-0833, 2021). A site's number counts its element's sites in the structure's order.", "The gradients are those of the magnetic state, whose order, uneven filling of the orbitals or slight distortion can give a site a gradient or an asymmetry that the structure's symmetry forbids. Where it makes a site's atoms differ, the largest is given. An NQR line leaves out the hyperfine field of that order, which would split it."], "caution": "Some of these results are doubtful; see the notes after them.", "structure": {"cell": {"a": 3.789, "b": 12.19, "c": 12.37}, "sites": [["Sc", "4a", 0, 0, 0], ["Sc", "4c", 0, 0.4549, 0.25], ["Sc", "8f", 0, 0.2701, 0.6218], ["Ge", "4c", 0, 0.1125, 0.25], ["P", "8f", 0, 0.3655, 0.0625]], "relaxed_in": "r²SCAN", "starting_structure": "a calculated one from the Alexandria database"}, "values": {"sites": {"Sc1": {"Vzz_1e21_V_per_m2": 5.09, "asymmetry": 0.04, "Vzz_axis": "at 90° to its shortest bond (to P)", "isotope": "45Sc", "quadrupole_coupling_size_MHz": 27.1, "highest_NQR_line_MHz": 5.8}, "Sc2": {"Vzz_1e21_V_per_m2": -1.38, "asymmetry": 0.34, "Vzz_axis": "along c", "isotope": "45Sc", "quadrupole_coupling_size_MHz": 7.35, "highest_NQR_line_MHz": 1.56}, "Sc3": {"Vzz_1e21_V_per_m2": 1.32, "asymmetry": 0.92, "Vzz_axis": "at 33° to its shortest bond (to P)", "isotope": "45Sc", "quadrupole_coupling_size_MHz": 7.0, "highest_NQR_line_MHz": 1.36}, "Ge": {"Vzz_1e21_V_per_m2": 6.63, "asymmetry": 0.88, "isotope": "73Ge", "quadrupole_coupling_size_MHz": 31.4, "highest_NQR_line_MHz": 4.9}, "P": {"Vzz_1e21_V_per_m2": -0.75, "asymmetry": 0.28}}}, "ground_state": {"method": "r²SCAN", "program": "dft", "energy_above_hull_meV_per_atom": 61, "magnetic_order": "antiferromagnetic"}, "notes_on_the_results": {"notes": ["At Ge and P, a coarser mesh of k-points may change the gradient by up to a quarter, or by 0.04 × 10²¹ V/m² where it is small.", "Where the asymmetry is near 1, Vzz's sign and axis say little.", "The remaining notes are on the crystal's structure and ground state.", "Only some starts reach its moments, and DFT often gives such a metal moments that the real one lacks, so this one's may not be real."]}, "run_times": {"this_property": ["r²SCAN single point with electric field gradients, 2 runs (28 atoms, spin-polarised): 35 s (162 k-points) and 46 s (108 k-points) on 16 vCPUs (AMD EPYC)."]}}